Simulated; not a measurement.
{"title": "On fluorinated β-Ga₂O₃(010), with 11.6 F per nm², one Ga atom takes 1 HCOO in exchange for the surface's halide", "sort": "ligand exchange", "process": "A model of a step in thermal atomic layer etching. Materials and reagents are varied systematically, so this pair needn't be a known or workable etch.", "surface": "fluorinated β-Ga₂O₃(010), with 11.6 F per nm². The reacting atom is one of the top Ga atoms, chosen for its bonds to F. It starts with 3 F and 2 O as neighbours, of which no F is terminal.", "notation": "Each energy is that of its equation's right side less the left, so it's negative where energy is released. What isn't in square brackets is a gas.", "series": [{"series": "On fluorides and fluorinated surfaces, a metal atom takes 1 HCOO in exchange for the surface's halide", "what_changes": "the surface", "here": "fluorinated β-Ga₂O₃(010), with 11.6 F per nm²"}, {"series": "On fluorinated β-Ga₂O₃(010), with 11.6 F per nm², one Ga atom takes 1 of an anionic ligand in exchange for the surface's halide", "what_changes": "the ligand", "here": "HCOO"}, {"series": "On fluorinated β-Ga₂O₃(010), with 11.6 F per nm², one Ga atom takes one HCOO after another", "what_changes": "their number", "here": 1}], "method": {"slab": "The slab was cut from the bulk crystal, with 6 planes, of which the lowest 2 are held. Some of the top layer's O were each exchanged for two F, at places that were sought with the learned potential PET-MAD and ranked in r²SCAN+rVV10. Its back has the same ending, which is held too. For this record DFT relaxed all but the 48 held atoms of the slab's 136 (Ga₄₈O₅₆F₃₂), in a periodic cell of 11.59 by 12.21 Å at 104° (1.37 nm²) that is 30 Å high.", "dft": "Plane-wave PAW DFT in our DFT code, with a cutoff of 570 eV (around which the plane waves fade out), the Γ point alone, Gaussian smearing of 0.02 eV and a dipole correction. Each gas is one molecule in a box, at the same cutoff. Structures were converged on r²SCAN+rVV10's own forces, to 0.03 eV/Å unless a doubt says otherwise, by our optimiser, in which a learned potential only chooses the next point. Each energy is then a single point with a search for lower electronic states, magnetic ones included. The values in HSE06-D3(BJ), rev-vdW-DF2, RPBE and ωB97M-V are such single points on r²SCAN+rVV10's structures, and not those methods' own minima or saddles. RPBE has no dispersion term, so can put a state that dispersion binds, as it does a large adsorbed molecule, far too high.", "search": "Each changed surface was searched with the potential PET-MAD-S 1.6, learned from r²SCAN without spin, with D3(BJ) added, in 144 to 624 relaxations from random starts, short hot dynamics, ligands placed anew and hops of anions. Only forms in which every ligand is whole and bonded to the reacting atom, and no other metal atom has moved by over 1.6 Å, were counted. Those counts include a deeper search, from new starts and with more moves of anions, for the surface without its Ga atom and 3 F. The vacancy was also searched without the limit on moves. Molecules' shapes and spins were searched with the learned potential OrbMol-v2. DFT relaxed the lowest one or few of each, and its own lowest is given. A lower form may exist."}, "known_errors": ["This sort missed our check against the temperatures at which chlorosilanes and TiCl₄ begin to etch fluoride powders, which tests only an order. Over 17 cases, the energy of an atom's whole removal from one flat face in r²SCAN+rVV10 put 28 of 38 like pairs (74%) in the measured order, where the mark was 75% and chance gives 50%. Those cases rest on seven slabs, and no other ligand or sort of surface was tested.", "A search with twice the effort and another seed led DFT to a form of one of the changed surfaces over 0.1 eV lower in 11 of 46 repeated cases (by up to 1.33 eV). Those repeats were made without any deeper search. On halides, slabs with 1.5 to 2.1 times the atoms changed 12 cases' energies by 0.076 eV on average (2.1% of their mean size), and by at most 0.22. VASP, on the same structures and where it found the same total moments, changed 26 cases' energies by 0.035 eV on average (1.3% of their mean size), and by at most 0.18. A finer k-mesh changed 24 cases' energies by 0.007 eV on average (0.2% of their mean size), and by at most 0.08.", "With two or more ligands on the atom, one search alone can miss a far lower form. ", "Molecules and crystals passed our check of the changes between like cases, against measured or tabulated enthalpies, which include the vibrations that these energies lack. r²SCAN+rVV10's mean errors, with their shares of the enthalpies' mean size, were 0.17 eV (5%) for 19 sublimations of halides, 0.10 eV (9%) for 13 gaseous dimers and adducts, 0.31 eV (33%) for 9 gas reactions that each exchange two to four F for Cl (half of it from InF₃ alone) and 0.33 eV (35%) for 4 reactions that form gaseous acetylacetonates. In the first two groups its values mostly lie above the enthalpies. On r²SCAN+rVV10's structures the four shares were 4, 8, 50 and 52% in HSE06-D3(BJ); 11, 10, 39 and 46% in rev-vdW-DF2; 43, 42, 41 and 53% in RPBE; 4, 5, 35 and 24% in ωB97M-V.", "Energies are electronic ones, extrapolated to no smearing, with no zero-point, thermal or entropy terms and no spin–orbit coupling. They hold for this slab and coverage, and the slab's size wasn't varied for this case.", "These are differences between minima. No barrier was calculated, nor any decomposition of the ligands, and each gas is the one written molecule, though some would condense or form larger ones."], "values": [{"quantity": "energy to take up the last ligand from its acid", "definition": "[the starting surface] + HCOOH → [the surface with 1 HCOO on its Ga atom and 1 F fewer] + HF", "eV": {"r²SCAN+rVV10": -1.06, "HSE06-D3(BJ)": -1.03, "rev-vdW-DF2": -0.89, "RPBE": -0.48, "ωB97M-V": -1.07}, "agreement": "The 4 methods with dispersion agree on the sign, and span 0.18 eV, or 17% of r²SCAN+rVV10's value. RPBE, without dispersion, has the same sign as r²SCAN+rVV10."}, {"quantity": "energy for the atom to leave with its ligands", "definition": "[the surface with 1 HCOO on its Ga atom and 1 F fewer] → [the surface without its Ga atom and 3 F] + GaF₂(HCOO)", "eV": {"r²SCAN+rVV10": 5.56, "HSE06-D3(BJ)": 4.95, "rev-vdW-DF2": 4.49, "RPBE": 2.43, "ωB97M-V": 5.53}, "agreement": "The 4 methods with dispersion agree on the sign, and span 1.07 eV, or 19% of r²SCAN+rVV10's value. RPBE, without dispersion, has the same sign as r²SCAN+rVV10."}, {"quantity": "energy for the atom to leave as its plain halide", "definition": "[the starting surface] → [the surface without its Ga atom and 3 F] + GaF₃", "eV": {"r²SCAN+rVV10": 4.97, "HSE06-D3(BJ)": 4.35, "rev-vdW-DF2": 3.98, "RPBE": 2.21, "ωB97M-V": 4.9}, "agreement": "The 4 methods with dispersion agree on the sign, and span 0.99 eV, or 20% of r²SCAN+rVV10's value. RPBE, without dispersion, has the same sign as r²SCAN+rVV10."}, {"quantity": "energy of the whole removal from this site", "definition": "[the starting surface] + HCOOH → [the surface without its Ga atom and 3 F] + GaF₂(HCOO) + HF", "eV": {"r²SCAN+rVV10": 4.5, "HSE06-D3(BJ)": 3.92, "rev-vdW-DF2": 3.6, "RPBE": 1.95, "ωB97M-V": 4.46}, "agreement": "The 4 methods with dispersion agree on the sign, and span 0.90 eV, or 20% of r²SCAN+rVV10's value. RPBE, without dispersion, has the same sign as r²SCAN+rVV10."}, {"quantity": "energy of the vacancy's healing", "definition": "[the surface without its Ga atom and 3 F] → [the surface without its Ga atom and 3 F, with its other metal atoms free to change sites]", "eV": {"r²SCAN+rVV10": -1.22, "HSE06-D3(BJ)": -1.05, "rev-vdW-DF2": -0.94, "RPBE": -0.64, "ωB97M-V": -1.12}, "agreement": "The 4 methods with dispersion agree on the sign, and span 0.28 eV, or 23% of r²SCAN+rVV10's value. RPBE, without dispersion, has the same sign as r²SCAN+rVV10."}], "notes": ["The energies of leaving and removal are to the vacancy at the atom's own site. Adding the energy of healing gives them once its neighbours have moved."], "states": {"about": "All of these are r²SCAN+rVV10's, unless a key names another method. An atom's number is its place in the cell, and a bonded neighbour is any atom within about 1.3 times the sum of the covalent radii. A slab's gap and edges are those of the whole thin slab at its k-points, surface states and underside included, so they aren't the material's own. Where a molecule has no bound empty level, its LUMO is a state of its box. The dipole is the whole cell's, and is positive where its positive end is on top. Numbers differ from state to state. Positions are those of the reacting atom, its ligands and their bonded neighbours, or of the atoms around a vacancy, with the vacuum along +z.", "each": [{"state": "the starting surface", "formula": "Ga₄₈O₅₆F₃₂", "bonded_neighbours_Å": {"Ga125": "O102 1.85, O116 1.87, F109 1.93, F131 1.94, F129 1.98"}, "bonds_that_tie_it_to_the_surface_Å": {"Ga125": [1.85, 1.87, 1.93, 1.94, 1.98]}, "bader_charges_e": {"Ga125": 2.11}, "gap_eV": {"r²SCAN+rVV10": 3.34, "HSE06-D3(BJ)": 4.58}, "band_edges_from_the_vacuum_eV": {"r²SCAN+rVV10": {"highest_filled": -8.92, "lowest_empty": -5.59}, "HSE06-D3(BJ)": {"highest_filled": -9.83, "lowest_empty": -5.24}}, "dipole_e_Å": 0.0, "positions_Å": "O102 4.33 -0.01 13.62; F109 5.69 2.14 14.81; O116 2.88 2.11 14.84; Ga125 4.26 0.91 15.23; F129 5.79 0.00 16.08; F131 2.89 0.00 16.27"}, {"state": "the surface with 1 HCOO on its Ga atom and 1 F fewer", "formula": "Ga₄₈CHO₅₈F₃₁", "other_starts_relaxed_by_dft_lie_higher_by_eV": [0.28, 0.29, 0.39], "bonded_neighbours_Å": {"Ga124": "O102 1.91, O116 1.92, O136 1.95, F109 1.99, F130 1.99, F128 2.08"}, "bonds_that_tie_it_to_the_surface_Å": {"Ga124": [1.91, 1.92, 1.99, 1.99, 2.08]}, "ligands'_bonds_to_metal_atoms_Å": ["HCOO: O136–Ga124 1.95, O138–Ga118 1.88"], "rise_from_its_starting_place_Å": 0.16, "bader_charges_e": {"Ga124": 2.12, "O136": -1.23, "O138": -1.24, "sum over the ligands": -0.62}, "gap_eV": {"r²SCAN+rVV10": 3.38, "HSE06-D3(BJ)": 4.62}, "band_edges_from_the_vacuum_eV": {"r²SCAN+rVV10": {"highest_filled": -8.34, "lowest_empty": -4.96}, "HSE06-D3(BJ)": {"highest_filled": -9.23, "lowest_empty": -4.61}}, "dipole_e_Å": 0.43, "positions_Å": "O102 4.33 0.05 13.74; F109 5.74 2.18 14.76; O116 2.81 2.12 14.83; Ga118 3.11 3.94 14.82; Ga124 4.26 1.01 15.39; F128 5.92 -0.04 16.09; F130 2.80 -0.01 16.28; O136 4.45 1.97 17.07; C137 4.25 3.18 17.32; O138 3.83 4.10 16.55; H139 4.47 3.51 18.35"}, {"state": "HCOOH", "formula": "CH₂O₂", "bonded_neighbours_Å": {"H1": "O2 0.97"}, "bader_charges_e": {"H1": 0.59, "O4": -1.21}}, {"state": "HF", "formula": "HF", "bonded_neighbours_Å": {"H1": "F2 0.92"}, "bader_charges_e": {"H1": 0.72, "F2": -0.72}}, {"state": "the surface without its Ga atom and 3 F", "formula": "Ga₄₇O₅₆F₂₉", "other_starts_relaxed_by_dft_lie_higher_by_eV": [0.31], "bonded_neighbours_Å": {"Ga125": "F129 1.74, O103 1.90, O102 1.94, O115 1.96, O113 2.07", "O115": "Ga117 1.78, Ga99 1.89, Ga125 1.96", "O102": "Ga81 1.84, Ga98 1.87, Ga125 1.94", "Ga117": "F131 1.72, F110 1.94, O115 1.78, O90 1.88", "F129": "Ga125 1.74", "F127": "Ga124 1.72", "Ga97": "O112 1.91, O101 1.92, O85 1.93, O105 2.07, O73 2.13, F110 1.94", "Ga124": "F127 1.72, F109 1.87, O114 1.83, O101 1.87"}, "gap_eV": {"r²SCAN+rVV10": 3.19, "HSE06-D3(BJ)": 4.46}, "dipole_e_Å": -0.48, "positions_Å": "Ga97 4.27 13.74 13.60; O102 1.35 11.76 13.66; O115 -0.17 13.72 14.86; Ga117 1.11 14.94 15.05; Ga124 4.48 10.82 15.21; Ga125 -0.06 11.77 14.98; F127 4.19 11.77 16.62; F129 -0.16 11.69 16.72"}, {"state": "GaF₂(HCOO)", "formula": "GaCHO₂F₂", "bonded_neighbours_Å": {"Ga1": "F3 1.72, F2 1.72, O4 1.98, O6 1.98, C5 2.29"}, "bader_charges_e": {"Ga1": 2.03, "F2": -0.71, "F3": -0.71, "O4": -1.21, "O6": -1.21}, "homo_lumo_gap_eV": {"r²SCAN+rVV10": 6.51, "HSE06-D3(BJ)": 7.94}, "positions_Å": "Ga1 8.55 9.16 7.95; F2 8.67 9.92 9.49; F3 9.06 9.98 6.51; O4 8.94 7.22 7.96; C5 7.70 7.04 7.80; O6 6.93 8.04 7.72; H7 7.30 6.02 7.73"}, {"state": "GaF₃", "formula": "GaF₃", "bonded_neighbours_Å": {"Ga1": "F4 1.72, F2 1.72, F3 1.72"}, "bader_charges_e": {"Ga1": 2.07, "F4": -0.69}}, {"state": "the surface without its Ga atom and 3 F, with its other metal atoms free to change sites", "formula": "Ga₄₇O₅₆F₂₉", "other_starts_relaxed_by_dft_lie_higher_by_eV": [0.27, 0.5], "bonded_neighbours_Å": {"Ga124": "O112 1.88, O114 1.89, O102 1.91, O103 1.95, F127 1.94", "O114": "Ga116 1.81, Ga124 1.89, Ga99 1.94", "O102": "Ga81 1.82, Ga98 1.89, Ga124 1.91", "Ga116": "F130 1.72, F126 1.92, O114 1.81, O90 1.85", "F127": "Ga125 1.87, Ga124 1.94", "Ga97": "O85 1.89, O111 1.89, O101 1.93, O105 2.02, O73 2.20, F126 1.94", "Ga98": "O86 1.87, O112 1.88, O102 1.89, O107 1.96, O74 1.98", "Ga125": "F128 1.86, F127 1.87, F110 1.90, F109 1.90, O103 2.02, O104 2.03"}, "gap_eV": {"r²SCAN+rVV10": 3.37, "HSE06-D3(BJ)": 4.61}, "dipole_e_Å": -0.31}]}, "run_times": ["r²SCAN+rVV10 relaxation in our DFT code, with the learned potential PET-MAD choosing the steps, 11 runs (132 to 139 atoms): 33 to 250 s each on 16 vCPUs (AMD EPYC).", "r²SCAN+rVV10 single point in our DFT code, with a search for lower electronic states, 11 runs (132 to 139 atoms): 56 to 125 s each on 16 vCPUs (AMD EPYC, Intel Xeon).", "search for low forms with the learned potential PET-MAD and D3(BJ), 3 runs (132 to 139 atoms): 973 to 3,575 s each on 16 vCPUs (AMD EPYC, Intel Xeon).", "search for low forms with the learned potential PET-MAD and D3(BJ), 3 runs (132 to 136 atoms): 1,759 to 1,982 s each on 32 vCPUs (AMD EPYC, Intel Xeon).", "rev-vdW-DF2 single point in our DFT code, with a search for lower electronic states, 4 runs (132 to 139 atoms): 44 to 69 s each on 16 vCPUs (AMD EPYC).", "RPBE single point in our DFT code, with a search for lower electronic states, 4 runs (132 to 139 atoms): 32 to 63 s each on 16 vCPUs (AMD EPYC, Intel Xeon).", "HSE06-D3(BJ) single point in our DFT code, with a search for lower electronic states, 4 runs (132 to 139 atoms): 14 to 20 s each on one H200.", "ωB97M-V single point in our DFT code, with a search for lower electronic states, 4 runs (132 to 139 atoms): 28 to 46 s each on one H200.", "search for a molecule's low forms with the learned potential OrbMol-v2, 4 runs (2 to 7 atoms): 11 to 17 s each on 8 vCPUs (AMD EPYC).", "r²SCAN+rVV10 relaxation of a molecule in our DFT code, with the learned potential OrbMol-v2 choosing the steps, 4 runs (2 to 7 atoms): 12 to 23 s each on 16 vCPUs (AMD EPYC).", "r²SCAN+rVV10 single point of a molecule in our DFT code, with a search for lower electronic states, 4 runs (2 to 7 atoms): 29 to 61 s each on 8 vCPUs (AMD EPYC).", "rev-vdW-DF2 single point of a molecule in our DFT code, with a search for lower electronic states, 4 runs (2 to 7 atoms): 18 to 29 s each on 8 vCPUs (AMD EPYC).", "RPBE single point of a molecule in our DFT code, with a search for lower electronic states, 4 runs (2 to 7 atoms): 9 to 14 s each on 8 vCPUs (AMD EPYC).", "HSE06-D3(BJ) single point of a molecule in our DFT code, with a search for lower electronic states, 3 runs (2 to 5 atoms): 19 to 28 s each on 8 vCPUs (AMD EPYC).", "ωB97M-V single point of a molecule in our DFT code, with a search for lower electronic states, 3 runs (2 to 5 atoms): 61 to 72 s each on 8 vCPUs (AMD EPYC).", "HSE06-D3(BJ) single point of a molecule in our DFT code, with a search for lower electronic states (7 atoms): 9 s on one H200.", "ωB97M-V single point of a molecule in our DFT code, with a search for lower electronic states (7 atoms): 16 s on one H200."]}